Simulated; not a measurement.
{"formula": "Mg6SeS5", "space_group": "C2/m", "property": "point defect", "of": {"defect": "Se on S's site", "site": ["S", "4g", 0, 0.3336, 0]}, "method": {"name": "HSE06 supercell at one k-point, with the atoms held where r²SCAN left them after a search in PBEsol, and corrected for its size", "program": "VASP 6.6.1, with our DFT code for the band gap and the permittivities, and pydefect 0.10.1 for the correction", "known_error": "This sort of defect wasn't checked systematically, but donors' levels deeper than 0.1 eV were 0.3 eV from measured ones on average, and anion vacancies' 0.5 eV; it binds localised holes less deeply than our study in r²SCAN, by up to 2 eV in the widest gaps."}, "notes": ["Charges from +2 to −2 were calculated, in a supercell of 48 atoms whose images lie 9.8 Å apart. There, at one mean-value k-point, away from Γ, VASP relaxed 16 defect structures with PBEsol, and then, with r²SCAN, the best at each charge that the defect held. A relaxation stops, often at its first step in the second functional, once it is predicted to gain under 4 meV more in the first or 8 meV in the second, and that gain is counted. One that runs out of steps may have up to 50 meV left. The size correction (after Kumagai and Oba) uses a static permittivity of 15.3. Of three sites it is on the one that is lowest at a charge of 0, by 0.00 and 0.00 eV in PBEsol. Its other charges were started only there, and on another site its levels may differ.", "An electron that might trap itself beside it wasn't sought. Only the nearest neighbours are listed, so longer bonds may be left out.", "The remaining notes are on the crystal's structure and ground state.", "The gap in r²SCAN is typically 20 to 30% too narrow, by our tests."], "caution": "Some of these results are doubtful; see the notes after them.", "structure": {"cell": {"a": 6.43, "b": 11.138, "c": 6.428, "beta": 109.47}, "sites": [["Mg", "4i", 0.2568, 0, 0.7463], ["Mg", "8j", 0.245, 0.3293, 0.7475], ["Se", "2a", 0, 0, 0], ["S", "2d", 0, 0.5, 0.5], ["S", "4g", 0, 0.3336, 0], ["S", "4h", 0, 0.1667, 0.5]], "relaxed_in": "r²SCAN", "starting_structure": "a calculated one from the Alexandria database"}, "values": {"host_band_gap_eV": 3.54, "stable_charges": [0], "transition_levels": []}, "ground_state": {"method": "r²SCAN", "program": "our DFT code", "energy_above_hull_meV_per_atom": 9, "magnetic_order": "none"}, "notes_on_the_results": {"notes": ["VASP then ran HSE06 on two of the defect's structures and on the perfect cell, with the atoms held. Those are the states that were stable in r²SCAN or might become so, and the hybrid hasn't tested any other charge. The valence-band top is the perfect cell's highest level, moved by r²SCAN's step from its k-point to the true top, and the gap of 3.5 eV is HSE06's by our DFT code.", "The defect is neutral at every Fermi level, with no level found in the gap. No positive state was found to be stable in the gap (though the crossing (+1/0) lies only 0.06 eV inside the valence band). No negative state was found to be stable in the gap.", "Counting from the valence-band top, the study from r²SCAN's energies, in the same gap, has (+1/0) at 0.22 eV. That study's energy at a charge of +1 isn't plain r²SCAN's, whose self-interaction tends to spread a carrier. The trapped hole's energy is taken from its orbital, as calculated in the same structure without that carrier.", "At a charge of 0, it has 6 Mg at 2.68 Å, where S had 6 Mg at 2.61 Å.", "HSE06 often makes so wide a gap too narrow, by a few tenths of an eV or, in the widest, by over 2 eV, so levels may lie further from one edge or both than is given, and one just inside the true gap may be missed."]}, "run_times": {"this_property": ["Our DFT code, r²SCAN single point (12 atoms, 36 k-points): 8 s on 4 vCPUs (AMD EPYC).", "Our DFT code, HSE06 single point with band energies (12 atoms, 3×3×3 k-mesh, bands at 3 k-points): 40 s on 16 vCPUs (AMD EPYC).", "Our DFT code, r²SCAN single point with band energies (12 atoms, 100 k-points, bands at 4 k-points): 9 s on 4 vCPUs (AMD EPYC).", "Our DFT code, r²SCAN DFPT Γ-point phonons, permittivity and Born charges with their ground state (12 atoms, 36 k-points, further k-points of its own for the field's response): 37 s on 16 vCPUs (AMD EPYC).", "pydefect, finite-size charge corrections, 20 runs: 1 to 3 s each on 4 vCPUs, summing to 40 s.", "Its runs, timed or not, include those on the perfect crystal, and the semilocal search for the defect's structures."]}}